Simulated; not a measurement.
{"series": "Binding of HO₂⁻, to give M(III) with 1 × peroxide, at a net charge of +2", "what_changes": "the element M", "about": "These values are gathered from the members' own records, and the series may have further members that aren't given here. A pair of members is compared in the methods that have both. The methods disagree on it if two put it in opposite orders, each by more than any stated margin, and it's otherwise too close to tell if one is within that margin. Signs are counted likewise. A percentage is null where the mean size is within the margin. Agreement between methods doesn't show that they're right.", "quantities": [{"quantity": "log₁₀ K of binding, with 12 outer waters", "methods_and_checks": ["Single points in def2-TZVPD and SMD water, with any CCSD(T) in a local approximation (DLPNO) and near its basis limit, on B3LYP-D4's structures and vibrations of the lowest forms that a learned potential proposed, at 25 °C. Any CCSD(T) has ωB97M-V's outer waters. All methods share their arrangements, which scatter by about 6 kJ/mol a solute, so small differences between members may be chance. Against 553 binding constants that were measured, or follow from measured constants, ωB97M-V's values with 12 outer waters were 2.5 powers of ten off on average (50% of their mean size), with a mean error of +1.8. The other methods' average misses were: PBE0-D3(BJ) 3.3, r²SCAN-D4 2.9, CCSD(T) 2.5 (on 131). Between like-charged cases that differ only in the ion or the ligand, the 2741 changes were off by 67% of their measured mean size, and 92% of the 1754 of a power of ten or more had the right sign. Within one oxidation state, the 2708 changes were off by 67% of their measured mean size, and 92% of the 1736 of a power of ten or more had the right sign. The check of ωB97M-V, whose marks were 2 powers of ten, 50% and 85%, was missed."], "members": [{"member": "Al", "note": "[Al(H₂O)₆]³⁺ + HO₂⁻ ⇌ [Al(HO₂)(H₂O)₅]²⁺ + H₂O.", "ωB97M-V": 6.6, "PBE0-D3(BJ)": 6.3, "r²SCAN-D4": 5.4, "CCSD(T)": 7.3}, {"member": "Sc", "note": "[Sc(H₂O)₇]³⁺ + HO₂⁻ ⇌ [Sc(HO₂)(H₂O)₅]²⁺ + 2 H₂O.", "ωB97M-V": 9.1, "PBE0-D3(BJ)": 10.8, "r²SCAN-D4": 9.9, "CCSD(T)": 10.7}, {"member": "Cr", "note": "[Cr(H₂O)₆]³⁺ + HO₂⁻ ⇌ [Cr(HO₂)(H₂O)₅]²⁺ + H₂O.", "ωB97M-V": 8.4, "PBE0-D3(BJ)": 7.7, "r²SCAN-D4": 7.7}, {"member": "Mn", "note": "[Mn(H₂O)₆]³⁺ + HO₂⁻ ⇌ [Mn(HO₂)(H₂O)₅]²⁺ + H₂O. Its record lists a doubt.", "ωB97M-V": 13.9, "PBE0-D3(BJ)": 14.1, "r²SCAN-D4": 13.9}, {"member": "Co", "note": "[Co(H₂O)₆]³⁺ + HO₂⁻ ⇌ [Co(HO₂)(H₂O)₅]²⁺ + H₂O. For a cluster of [Co(HO₂)(H₂O)₅]²⁺: Its HO₂ has a spin population of 1.0 in ωB97M-V, and so is largely a radical. The centre's oxidation state is only formal. Its record lists a doubt.", "ωB97M-V": 17.9, "PBE0-D3(BJ)": 22.5, "r²SCAN-D4": 7.0}, {"member": "Ga", "note": "[Ga(H₂O)₆]³⁺ + HO₂⁻ ⇌ [Ga(HO₂)(H₂O)₅]²⁺ + H₂O.", "ωB97M-V": 8.3, "PBE0-D3(BJ)": 8.3, "r²SCAN-D4": 7.8, "CCSD(T)": 10.2}, {"member": "Y", "note": "[Y(H₂O)₈]³⁺ + HO₂⁻ ⇌ [Y(HO₂)(H₂O)₆]²⁺ + 2 H₂O.", "ωB97M-V": 4.9, "PBE0-D3(BJ)": 6.7, "r²SCAN-D4": 5.4, "CCSD(T)": 7.0}, {"member": "Ru", "note": "[Ru(H₂O)₆]³⁺ + HO₂⁻ ⇌ [Ru(HO₂)(H₂O)₅]²⁺ + H₂O.", "ωB97M-V": 13.6, "PBE0-D3(BJ)": 14.0, "r²SCAN-D4": 15.6}, {"member": "In", "note": "[In(H₂O)₆]³⁺ + HO₂⁻ ⇌ [In(HO₂)(H₂O)₅]²⁺ + H₂O.", "ωB97M-V": 7.1, "PBE0-D3(BJ)": 7.3, "r²SCAN-D4": 6.5, "CCSD(T)": 8.7}, {"member": "La", "note": "[La(H₂O)₉]³⁺ + HO₂⁻ ⇌ [La(HO₂)(H₂O)₇]²⁺ + 2 H₂O.", "ωB97M-V": 3.8, "PBE0-D3(BJ)": 4.3, "r²SCAN-D4": 3.8}, {"member": "Ce", "note": "[Ce(H₂O)₈]³⁺ + HO₂⁻ ⇌ [Ce(HO₂)(H₂O)₆]²⁺ + 2 H₂O.", "ωB97M-V": 5.6, "PBE0-D3(BJ)": 5.8, "r²SCAN-D4": 5.8}, {"member": "Bi", "note": "[Bi(H₂O)₈]³⁺ + HO₂⁻ ⇌ [Bi(H₂O₂)(OH)(H₂O)₄]²⁺ + 3 H₂O.", "ωB97M-V": 6.6, "PBE0-D3(BJ)": 8.0, "r²SCAN-D4": 5.6, "CCSD(T)": 9.4}], "agreement": {"margin": 0.5, "all methods": {"on_each_member's_sign": {"agree": 12, "disagree": 0}, "on_each_pair's_order": {"agree": 46, "disagree": 7, "too_close_to_tell": 13}}, "PBE0-D3(BJ) against ωB97M-V": {"on_each_member's_sign": {"agree": 12, "disagree": 0}, "on_each_pair's_order": {"agree": 55, "disagree": 1, "too_close_to_tell": 10}, "mean_difference": 0.833, "mean_absolute_difference_as_percent_of_the_mean_size": 11.3, "mean_absolute_difference_in_changes_between_members_as_percent_of_their_mean_size": 30.9}, "r²SCAN-D4 against ωB97M-V": {"on_each_member's_sign": {"agree": 12, "disagree": 0}, "on_each_pair's_order": {"agree": 50, "disagree": 5, "too_close_to_tell": 11}, "mean_difference": -0.95, "mean_absolute_difference_as_percent_of_the_mean_size": 17.4, "mean_absolute_difference_in_changes_between_members_as_percent_of_their_mean_size": 56.9}, "CCSD(T) against ωB97M-V": {"on_each_member's_sign": {"agree": 6, "disagree": 0}, "on_each_pair's_order": {"agree": 10, "disagree": 0, "too_close_to_tell": 5}, "mean_difference": 1.78, "mean_absolute_difference_as_percent_of_the_mean_size": 25.1, "mean_absolute_difference_in_changes_between_members_as_percent_of_their_mean_size": 46.2}}}, {"quantity": "log₁₀ K of binding, with no outer waters", "methods_and_checks": ["Single points in def2-TZVPD and SMD water, with any CCSD(T) in a local approximation (DLPNO) and near its basis limit, on B3LYP-D4's structures and vibrations of the lowest forms that a learned potential proposed, at 25 °C. Each species' form was chosen by ωB97M-V, allowing for outer waters, and so needn't be its lowest without them, or in another method. Against 553 binding constants that were measured, or follow from measured constants, ωB97M-V's values with no outer waters were 9.3 powers of ten off on average (185% of their mean size), with a mean error of +9.3. The other methods' average misses were: PBE0-D3(BJ) 10.0, r²SCAN-D4 10.1, LC-ωPBE-D3(BJ) 10.4, CCSD(T) 9.1 (on 188). Between like-charged cases that differ only in the ion or the ligand, the 2741 changes were off by 121% of their measured mean size, and 93% of the 1754 of a power of ten or more had the right sign. Within one oxidation state, the 2708 changes were off by 120% of their measured mean size, and 93% of the 1736 of a power of ten or more had the right sign. The check of ωB97M-V, whose marks were 2 powers of ten, 50% and 85%, was missed."], "members": [{"member": "Al", "note": "[Al(H₂O)₆]³⁺ + HO₂⁻ ⇌ [Al(HO₂)(H₂O)₅]²⁺ + H₂O.", "ωB97M-V": 18.5, "PBE0-D3(BJ)": 18.8, "r²SCAN-D4": 19.2, "LC-ωPBE-D3(BJ)": 18.3, "CCSD(T)": 19.2}, {"member": "Sc", "note": "[Sc(H₂O)₇]³⁺ + HO₂⁻ ⇌ [Sc(HO₂)(H₂O)₅]²⁺ + 2 H₂O.", "ωB97M-V": 23.3, "PBE0-D3(BJ)": 24.6, "r²SCAN-D4": 25.4, "LC-ωPBE-D3(BJ)": 24.0, "CCSD(T)": 24.9}, {"member": "Cr", "note": "[Cr(H₂O)₆]³⁺ + HO₂⁻ ⇌ [Cr(HO₂)(H₂O)₅]²⁺ + H₂O.", "ωB97M-V": 22.7, "PBE0-D3(BJ)": 23.8, "r²SCAN-D4": 25.6, "LC-ωPBE-D3(BJ)": 22.8}, {"member": "Mn", "note": "[Mn(H₂O)₆]³⁺ + HO₂⁻ ⇌ [Mn(HO₂)(H₂O)₅]²⁺ + H₂O. Its record lists a doubt.", "ωB97M-V": 32.9, "PBE0-D3(BJ)": 34.8, "r²SCAN-D4": 36.7, "LC-ωPBE-D3(BJ)": 33.0}, {"member": "Co", "note": "[Co(H₂O)₆]³⁺ + HO₂⁻ ⇌ [Co(HO₂)(H₂O)₅]²⁺ + H₂O. For [Co(HO₂)(H₂O)₅]²⁺: Its HO₂ has a spin population of 1.0 in ωB97M-V, and so is largely a radical. The centre's oxidation state is only formal. Its record lists a doubt.", "ωB97M-V": 40.1, "PBE0-D3(BJ)": 45.5, "r²SCAN-D4": 32.8, "LC-ωPBE-D3(BJ)": 42.1}, {"member": "Ga", "note": "[Ga(H₂O)₆]³⁺ + HO₂⁻ ⇌ [Ga(HO₂)(H₂O)₅]²⁺ + H₂O.", "ωB97M-V": 20.5, "PBE0-D3(BJ)": 21.0, "r²SCAN-D4": 21.7, "LC-ωPBE-D3(BJ)": 20.3, "CCSD(T)": 22.4}, {"member": "Y", "note": "[Y(H₂O)₈]³⁺ + HO₂⁻ ⇌ [Y(HO₂)(H₂O)₆]²⁺ + 2 H₂O.", "ωB97M-V": 13.9, "PBE0-D3(BJ)": 14.9, "r²SCAN-D4": 15.3, "LC-ωPBE-D3(BJ)": 14.1, "CCSD(T)": 16.1}, {"member": "Ru", "note": "[Ru(H₂O)₆]³⁺ + HO₂⁻ ⇌ [Ru(HO₂)(H₂O)₅]²⁺ + H₂O.", "ωB97M-V": 29.2, "PBE0-D3(BJ)": 31.1, "r²SCAN-D4": 34.5, "LC-ωPBE-D3(BJ)": 28.5}, {"member": "In", "note": "[In(H₂O)₆]³⁺ + HO₂⁻ ⇌ [In(HO₂)(H₂O)₅]²⁺ + H₂O.", "ωB97M-V": 17.4, "PBE0-D3(BJ)": 18.1, "r²SCAN-D4": 19.0, "LC-ωPBE-D3(BJ)": 17.0, "CCSD(T)": 19.0}, {"member": "La", "note": "[La(H₂O)₉]³⁺ + HO₂⁻ ⇌ [La(HO₂)(H₂O)₇]²⁺ + 2 H₂O.", "ωB97M-V": 10.6, "PBE0-D3(BJ)": 11.3, "r²SCAN-D4": 11.6, "LC-ωPBE-D3(BJ)": 10.7}, {"member": "Ce", "note": "[Ce(H₂O)₈]³⁺ + HO₂⁻ ⇌ [Ce(HO₂)(H₂O)₆]²⁺ + 2 H₂O.", "ωB97M-V": 13.5, "PBE0-D3(BJ)": 14.6, "r²SCAN-D4": 16.1, "LC-ωPBE-D3(BJ)": 14.0}, {"member": "Bi", "note": "[Bi(H₂O)₈]³⁺ + HO₂⁻ ⇌ [Bi(H₂O₂)(OH)(H₂O)₄]²⁺ + 3 H₂O.", "ωB97M-V": 18.1, "PBE0-D3(BJ)": 18.5, "r²SCAN-D4": 18.0, "LC-ωPBE-D3(BJ)": 19.0, "CCSD(T)": 20.9}], "agreement": {"margin": 0.5, "all methods": {"on_each_member's_sign": {"agree": 12, "disagree": 0}, "on_each_pair's_order": {"agree": 59, "disagree": 4, "too_close_to_tell": 3}}, "PBE0-D3(BJ) against ωB97M-V": {"on_each_member's_sign": {"agree": 12, "disagree": 0}, "on_each_pair's_order": {"agree": 63, "disagree": 0, "too_close_to_tell": 3}, "mean_difference": 1.36, "mean_absolute_difference_as_percent_of_the_mean_size": 6.3, "mean_absolute_difference_in_changes_between_members_as_percent_of_their_mean_size": 12.8}, "r²SCAN-D4 against ωB97M-V": {"on_each_member's_sign": {"agree": 12, "disagree": 0}, "on_each_pair's_order": {"agree": 59, "disagree": 3, "too_close_to_tell": 4}, "mean_difference": 1.27, "mean_absolute_difference_as_percent_of_the_mean_size": 11.5, "mean_absolute_difference_in_changes_between_members_as_percent_of_their_mean_size": 30.7}, "LC-ωPBE-D3(BJ) against ωB97M-V": {"on_each_member's_sign": {"agree": 12, "disagree": 0}, "on_each_pair's_order": {"agree": 64, "disagree": 0, "too_close_to_tell": 2}, "mean_difference": 0.258, "mean_absolute_difference_as_percent_of_the_mean_size": 2.3, "mean_absolute_difference_in_changes_between_members_as_percent_of_their_mean_size": 7.9}, "CCSD(T) against ωB97M-V": {"on_each_member's_sign": {"agree": 6, "disagree": 0}, "on_each_pair's_order": {"agree": 13, "disagree": 0, "too_close_to_tell": 2}, "mean_difference": 1.8, "mean_absolute_difference_as_percent_of_the_mean_size": 9.7, "mean_absolute_difference_in_changes_between_members_as_percent_of_their_mean_size": 22.2}}}, {"quantity": "the product's shortest bond from the centre to that ligand, in Å", "methods_and_checks": ["B3LYP-D4 in C-PCM water, with no outer waters. Each species' form was chosen by ωB97M-V, allowing for outer waters, and so needn't be its lowest without them, or in another method."], "members": [{"member": "Al", "note": "In [Al(HO₂)(H₂O)₅]²⁺.", "B3LYP-D4": 1.829}, {"member": "Sc", "note": "In [Sc(HO₂)(H₂O)₅]²⁺.", "B3LYP-D4": 1.994}, {"member": "Cr", "note": "In [Cr(HO₂)(H₂O)₅]²⁺.", "B3LYP-D4": 1.883}, {"member": "Mn", "note": "In [Mn(HO₂)(H₂O)₅]²⁺.", "B3LYP-D4": 1.846}, {"member": "Co", "note": "In [Co(HO₂)(H₂O)₅]²⁺. For [Co(HO₂)(H₂O)₅]²⁺: Its HO₂ has a spin population of 1.0 in ωB97M-V, and so is largely a radical. The centre's oxidation state is only formal.", "B3LYP-D4": 2.156}, {"member": "Ga", "note": "In [Ga(HO₂)(H₂O)₅]²⁺.", "B3LYP-D4": 1.905}, {"member": "Y", "note": "In [Y(HO₂)(H₂O)₆]²⁺.", "B3LYP-D4": 2.205}, {"member": "Ru", "note": "In [Ru(HO₂)(H₂O)₅]²⁺.", "B3LYP-D4": 1.885}, {"member": "In", "note": "In [In(HO₂)(H₂O)₅]²⁺.", "B3LYP-D4": 2.101}, {"member": "La", "note": "In [La(HO₂)(H₂O)₇]²⁺.", "B3LYP-D4": 2.424}, {"member": "Ce", "note": "In [Ce(HO₂)(H₂O)₆]²⁺.", "B3LYP-D4": 2.296}, {"member": "Bi", "note": "In [Bi(H₂O₂)(OH)(H₂O)₄]²⁺.", "B3LYP-D4": 2.656}]}]}